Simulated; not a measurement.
{"formula": "BaAu2GeSeS3", "space_group": "P1", "property": "Bader charges", "method": {"name": "r²SCAN+rVV10, with Bader's analysis of the density", "program": "our DFT code", "known_error": "In our tests on over 100 crystals, our DFT code's and VASP's mean charges of an element differed by 0.01 e in the median, and by about 0.3 e at most, in perchlorates, where our DFT code's match a calculation with all the electrons."}, "notes": ["Sites are numbered by element in the order of the structure's list, and are given only where an element's atoms differ by 0.05 e or more.", "A Bader charge is not an oxidation state: in a salt it's usually smaller, and in an alloy it also counts how the atoms share the space.", "Our own script averages the atoms' charges, and gives any maximum of the density on a bond between two like atoms of a non-metal or metalloid to those atoms.", "The values leave out spin–orbit coupling."], "caution": "The crystal's structure or ground state is in some doubt; see the notes after the results.", "structure": {"cell": {"a": 6.446, "b": 6.433, "c": 6.47, "alpha": 77.91, "beta": 59.81, "gamma": 61.16}, "sites": [["Ba", "1a", 0, 0, 0], ["Au", "1a", 0.4932, 0.3255, 0.6812], ["Au", "1a", 0.5015, 0.6955, 0.3339], ["Ge", "1a", 0.9923, 0.502, 0.512], ["Se", "1a", 0.3791, 0.4968, 0.1607], ["S", "1a", 0.0283, 0.5038, 0.8389], ["S", "1a", 0.6373, 0.8373, 0.5223], ["S", "1a", 0.9596, 0.1734, 0.5017]], "relaxed_in": "r²SCAN+rVV10", "starting_structure": "a calculated one from the Open Quantum Materials Database"}, "values": {"mean_charges_e": {"Ba": 1.55, "Au": 0.05, "Ge": 1.29, "Se": -0.62, "S": -0.78}, "charges_of_unlike_sites_e": {"Au1": 0.09, "Au2": 0.02}, "mean_basin_volumes_Å3": {"Ba": 28.1, "Au": 26.2, "Ge": 13.3, "Se": 29.4, "S": 26.6}}, "ground_state": {"method": "r²SCAN+rVV10", "program": "our DFT code", "energy_above_hull_meV_per_atom": 32, "magnetic_order": "none"}, "notes_on_the_results": {"notes": ["The remaining notes are on the crystal's structure and ground state.", "At its size, the gap in r²SCAN+rVV10 is typically 20 to 40% too narrow, by our tests, and can be under half the real one."]}, "run_times": {"this_property": ["Our DFT code, r²SCAN+rVV10 single point with Bader charges (8 atoms, 6×6×6 k-mesh): 19 s on 16 vCPUs (AMD EPYC)."]}}